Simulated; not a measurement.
{"formula": "TaCoSn", "space_group": "F-43m", "property": "point defect", "of": {"defect": "As on Sn's site"}, "method": {"name": "DD-RSH-CAM supercell at one k-point, with the atoms held where r²SCAN left them after a search in PBEsol, and corrected for its size", "program": "VASP 6.6.1, with our DFT code for the band gap and the permittivities, and pydefect 0.10.1 for the correction", "known_error": "Seventeen donors' levels were 0.19 eV from measured ones on average, but the six deeper than 0.1 eV were 0.4 off and the worst 1.7."}, "notes": ["Charges from +1 to −1 were calculated, in a supercell of 48 atoms whose images lie 10.3 Å apart. There, at one mean-value k-point, away from Γ, VASP relaxed ten defect structures with PBEsol, and then, with r²SCAN, the best at each charge that the defect held. A relaxation stops, often at its first step in the second functional, once it is predicted to gain under 4 meV more in the first or 8 meV in the second, and that gain is counted. One that runs out of steps may have up to 50 meV left. The size correction (after Kumagai and Oba) uses a static permittivity of 29.", "The remaining notes are on the crystal's structure and ground state.", "In an intermetallic compound, boride, carbide or silicide of a transition metal, the gap in r²SCAN can be too wide as well as too narrow."], "caution": "Some of these results are doubtful; see the notes after them.", "structure": {"cell": {"a": 5.919}, "sites": [["Ta", "4a", 0, 0, 0], ["Co", "4c", 0.25, 0.25, 0.25], ["Sn", "4b", 0.5, 0.5, 0.5]], "relaxed_in": "r²SCAN", "starting_structure": "a calculated one from the Materials Cloud three-dimensional crystals database, as copied in the data set Massive Atomic Diversity"}, "values": {"host_band_gap_eV": 1.14, "stable_charges": null, "transition_levels": null}, "ground_state": {"method": "r²SCAN", "program": "our DFT code", "energy_above_hull_meV_per_atom": 0, "magnetic_order": "none"}, "notes_on_the_results": {"notes": ["VASP then ran DD-RSH-CAM on two of the defect's structures and on the perfect cell, with the atoms held. Those are the states that were stable in r²SCAN or might become so, and the hybrid hasn't tested any other charge. The valence-band top is the perfect cell's highest level, moved by r²SCAN's step from its k-point to the true top, and the gap of 1.1 eV is DD-RSH-CAM's by our DFT code. These values leave out spin–orbit coupling, which narrows the ground state's gap by 0.02 eV. DD-RSH-CAM's share of exact exchange falls from 100% at short range to 5% at long range, which is the inverse of the crystal's electronic permittivity, and is half way between at 0.3 Å. Where a band edge is made of d levels whose shell isn't full, DD-RSH-CAM's gap can be far too wide: by 1 to 3 eV in the monoxides from MnO to NiO (Liu et al., 2020, J. Phys.: Condens. Matter 32, 015502). In our tests it is 0.7 eV too wide in TiO₂, whose shell is empty, and in LiCoO₂, whose cobalt has no moment, it is 6.5 eV where HSE06 gives 4.2.", "The defect seems to be neutral at every Fermi level, with no level found in the gap. No positive state was found to be stable in the gap. No negative state was found to be stable in the gap.", "Counting from the valence-band top, the study from r²SCAN's energies, in HSE06's gap of 1.5 eV, has (+1/0) shallow, about 0.019 eV from the conduction-band bottom by a hydrogen-like model.", "At a charge of 0, with one unpaired electron, it has 4 Co at 2.46 Å and 6 Ta at 2.93 Å, where Sn had 4 Co at 2.56 Å and 6 Ta at 2.96 Å.", "At a charge of 0 the host's own atoms have taken moments in the hybrid, which the runs without spin lack. That can make it far too stable, so these levels and energies can't be trusted. At a charge of −1 the extra electrons spread widely from each of the search's usual starting structures that settled in PBEsol, whose conduction band lies too low. So four distorted starting structures were relaxed again at a k-point where that band lies 0.24 eV higher. None gave a settled structure with those electrons localised in the gap. A DX centre isn't ruled out.", "In our runs such a defect very seldom keeps an odd electron at every Fermi level, so another stable charge and its level may well have been missed. Only the nearest neighbours are listed, so longer bonds may be left out."]}, "run_times": {"this_property": ["Our DFT code, r²SCAN DFPT permittivity and Born charges with their ground state (3 atoms, 7×7×7 k-mesh, further k-points of its own for the field's response): 11 s on 4 vCPUs (AMD EPYC).", "Our DFT code, RPA@r²SCAN dielectric matrix at one q-point with its ground state (3 atoms, 2×2×2 k-mesh, 465 empty bands, 150 eV screening cutoff): 4 s on 4 vCPUs (Intel Xeon).", "Our DFT code, DD-RSH-CAM single point (3 atoms, 7×7×7 k-mesh): 26 s on 16 vCPUs (Intel Xeon).", "Our DFT code, DD-RSH-CAM's screened stand-in single point with band energies (3 atoms, 7×7×7 k-mesh, bands at 4 k-points): 51 s on 16 vCPUs (Intel Xeon).", "Our DFT code, r²SCAN single point (3 atoms, 6×6×6 k-mesh): 5 s on 4 vCPUs (Intel Xeon).", "Our DFT code, HSE06 single point with band energies (3 atoms, 7×7×7 k-mesh, bands at 4 k-points): 23 s on 16 vCPUs (Intel Xeon).", "Our DFT code, r²SCAN single point with band energies (3 atoms, 7×7×7 k-mesh, bands at 4 k-points): 5 s on 4 vCPUs (Intel Xeon).", "Our DFT code, r²SCAN DFPT Γ-point phonons, permittivity and Born charges with their ground state (3 atoms, 7×7×7 k-mesh, further k-points of its own for the field's response): 10 s on 4 vCPUs (Intel Xeon).", "pydefect, finite-size charge corrections, 10 runs: 2 to 3 s each on 4 vCPUs, summing to 23 s.", "Its runs, timed or not, include those on the perfect crystal, and the semilocal search for the defect's structures."]}}